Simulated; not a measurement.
{"formula": "BiBO3", "space_group": "P2_1/c", "property": "point defect", "of": {"defect": "interstitial O"}, "method": {"name": "r²SCAN supercell at one k-point, searched from several starting structures in PBEsol, corrected for its size, and set against HSE06's band edges", "program": "VASP 6.6.1, with our DFT code for the band edges and the permittivity, and pydefect 0.10.1 for the correction", "known_error": "This sort of defect wasn't checked systematically, but donors' levels deeper than 0.1 eV were 0.4 eV from measured ones on average, and anion vacancies' 0.6 eV, and localised holes were up to 0.8 eV too deep; formation energies were 0.5 eV off for Schottky and Frenkel pairs, nearly all in halides, and a like calculation of neutral oxygen vacancies was 0.8 eV off."}, "notes": ["Charges from +2 to −2 were calculated, in a supercell of 80 atoms whose images lie 10.1 Å apart. There, at one mean-value k-point, away from Γ, VASP relaxed 17 defect structures with PBEsol, and then, with r²SCAN, the best at each charge that the defect held. A relaxation stops, often at its first step in the second functional, once it is predicted to gain under 4 meV more in the first or 8 meV in the second, and that gain is counted. One that runs out of steps may have up to 50 meV left. The size correction (after Kumagai and Oba) uses a static permittivity of 12 to 24 by axis.", "Only its likeliest places were calculated, so a lower one may have been missed. Only the nearest neighbours are listed, so longer bonds may be left out. In such a compound of Bi, HSE06's gap may be too wide as well as too narrow, and the levels' depths err with it. The edges' error also passes into the formation energies of charged states, and of those with a shallow or localised carrier.", "The remaining notes are on the crystal's structure and ground state.", "With spin–orbit coupling a gap in r²SCAN is usually too narrow, so it needn't be nearer the real one than the gap without."], "caution": "Some of these results are doubtful; see the notes after them.", "structure": {"cell": {"a": 6.616, "b": 5.052, "c": 8.321, "beta": 109.25}, "sites": [["Bi", "4e", 0.2414, 0.2395, 0.1237], ["B", "4e", 0.2895, 0.7472, 0.8878], ["O", "4e", 0.1651, 0.6229, 0.4663], ["O", "4e", 0.2614, 0.0223, 0.363], ["O", "4e", 0.4296, 0.615, 0.3281]], "relaxed_in": "r²SCAN", "starting_structure": "a measured one from the Crystallography Open Database"}, "values": {"host_band_gap_eV": 4.43, "stable_charges": [0, -1, -2], "further_charges_may_be_stable": true, "transition_levels": [{"charges": "0/-1", "above_valence_band_eV": null, "below_conduction_band_eV": null}, {"charges": "-1/-2", "above_valence_band_eV": 1.31, "below_conduction_band_eV": 3.12, "kind": "hole localised at the defect"}], "formation_energy_with_fermi_level_at_valence_band_top_eV": {"0": 2.5, "-1": 3.16, "-2": 4.47}, "formation_energy_with_fermi_level_in_mid_gap_eV": 0.04, "growth_for_these_energies": {"favours_the_defect": "most", "chemical_potentials_from_elements_at_0_K_eV": {"O": -1.1}, "in_equilibrium_with": ["O₂ gas at 1000 K and 1 bar"]}, "opposite_growth": {"chemical_potentials_from_elements_at_0_K_eV": {"O": -2.21}, "in_equilibrium_with": ["elemental Bi", "solid Bi₄O₃(BO₃)₂ from the Materials Project", "solid Bi₃B₅O₁₂ from the Materials Project"], "adds_to_formation_energy_eV": 1.1}, "unpaired_electrons": {"0": 0, "-1": 1, "-2": 0}, "capture_of_a_carrier": {"charge_before": -1, "captures": "electron", "zero_phonon_line_eV": 3.11, "relaxation_energy_eV": 1.47, "mean_phonon_energy_meV": 70, "huang_rhys_factor": null, "classical_barrier_to_nonradiative_capture_eV": 0.46, "emission_peak_if_radiative_eV": 1.64, "emission_width_at_300_K_eV": 0.81}}, "ground_state": {"method": "r²SCAN", "program": "our DFT code", "energy_above_hull_meV_per_atom": 0, "magnetic_order": "none"}, "notes_on_the_results": {"notes": ["Aligned by the mean electrostatic potential, HSE06's valence-band top lies 0.51 eV below r²SCAN's, and its conduction-band bottom 0.25 eV above r²SCAN's, whose gap is 3.67 eV with the supercell's settings. These values leave out spin–orbit coupling, which narrows the ground state's gap by 0.46 eV. Unless it is said below, a deep level stays put while those edges move, so its depth changes by that edge's shift.", "The level (0/−1) isn't settled, since if the localised hole comes out too deep, it comes out too near the valence band. The crossing (0/−2) doesn't depend on that, and lies 0.98 eV above the valence-band top. At the level (−1/−2) the hole is localised on a pair of O that were 2.37 Å apart. Its energy is taken from the orbital that it empties, in the distorted cell with that orbital filled, since r²SCAN would spread it out, and moves with the valence-band top from r²SCAN to HSE06.", "At a charge of −2, it has 1 B at 1.47 Å. At a charge of 0, it has 1 O at 1.48 Å. At a charge of −1 the defect has the localised hole. It is shared by two O, which close from 2.37 to 2.12 Å and hold 45% and 42% of its orbital.", "From its element at 0 K, whatever else that would form, it costs 1.10 eV less.", "At a charge of −1 the defect can capture an electron from the conduction-band bottom, which frees 3.11 eV. The atoms then move, by 5.1 amu^½ Å in mass-weighted distance, and give 1.47 eV to phonons, so the emission peaks at 1.64 eV. Of that relaxation, 0.37 eV is the correction for the cell's size, mostly for the ions' polarisation beyond it. The motion and its forces are only those within the cell. By the forces that set off that motion, the phonons' mean energy is 70 meV, and so the Huang–Rhys factor is 21. That makes the band 0.75 eV wide at half its height in the cold, and 0.81 eV at 300 K. The two states' parabolas cross 0.46 eV up, which is the classical barrier to capture without light. Any error in HSE06's gap passes into these energies. Stiff modes rule the phonons' mean energy, and far softer ones the atoms' motion, so that Huang–Rhys factor can't be trusted. The electron is taken from its band's edge, though by this method it first traps itself in this crystal, by 0.75 eV, which would lower the zero-phonon line by as much. In our tests in GaN, this method's emission peaks were 0.15 to 0.9 eV too low.", "At a charge of +1, r²SCAN's own state would be stable. It is left out, since this method can't put a further hole's energy on the same footing as the trapped first one's, so the defect may well turn positive.", "These further numbers aren't settled. A state at a charge of +2 isn't counted, since this method can't put a further, loosely held hole on the same footing as the trapped first one. If it is counted, then by r²SCAN's own states, at +2, +1, 0, −1 and −2, without the trapped one, (+2/0) lies 0.50 eV above the valence-band top.", "Whether the perfect crystal traps a hole as deeply isn't known.", "These numbers aren't settled, and are only for information. Counted from the valence-band top, the runs put the level (0/−1) at 0.65 eV.", "O₂ is taken as no richer than at 1000 K and 1 bar, and all else is at 0 K. With the Fermi level less than 2.19 eV below the conduction-band bottom its energy is below zero, so it would form until it had pushed the Fermi level back.", "The remaining notes are on the crystal's structure and ground state.", "Without spin–orbit coupling, a wide gap in r²SCAN of an oxide of Bi is typically within about 10% of the measured edge of absorption."]}, "run_times": {"this_property": ["Our DFT code, r²SCAN single point, 2 runs (20 atoms): 7 s (36 k-points) and 19 s (150 k-points) on 4 vCPUs.", "Our DFT code, HSE06 single point with band energies (20 atoms, 24 k-points, bands at 3 k-points): 1.8 min on 16 vCPUs (Intel Xeon).", "Our DFT code, r²SCAN single point with band energies (20 atoms, 72 k-points, bands at 4 k-points): 21 s on 4 vCPUs (AMD EPYC).", "Our DFT code, r²SCAN DFPT Γ-point phonons, permittivity and Born charges with their ground state (20 atoms, 36 k-points, further k-points of its own for the field's response): 41 s on 16 vCPUs (AMD EPYC).", "pydefect, finite-size charge corrections, 23 runs: 1 to 3 s each on 4 vCPUs (AMD EPYC), summing to 45 s.", "Its runs, timed or not, include those on the perfect crystal, and any on an element, but not those behind its hull of competing phases."]}}